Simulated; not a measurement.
{"formula": "BaAg2S2", "space_group": "P-3m1", "property": "point defect", "of": {"defect": "Gd on Ag's site"}, "method": {"name": "HSE06 supercell at one k-point, with the atoms held where r²SCAN left them after a search in PBEsol, and corrected for its size, with the 4f electrons of Gd held in the core, as many as Gd³⁺ has", "program": "VASP 6.6.1, with our DFT code for the band gap and the permittivities, and pydefect 0.10.1 for the correction", "known_error": "This sort of defect wasn't checked systematically, but donors' levels deeper than 0.1 eV were 0.3 eV from measured ones on average, and anion vacancies' 0.5 eV; any level at which the 4f shell of Gd gains or loses an electron is missing, and so is any charge that needs one."}, "notes": ["Charges from +2 to 0 were calculated, in a supercell of 50 atoms whose images lie 10.5 Å apart. There, at one mean-value k-point, away from Γ, VASP relaxed ten defect structures with PBEsol, and then, with r²SCAN, the best at each charge that the defect held. A relaxation stops, often at its first step in the second functional, once it is predicted to gain under 4 meV more in the first or 8 meV in the second, and that gain is counted. One that runs out of steps may have up to 50 meV left. The size correction (after Kumagai and Oba) uses a static permittivity of 13.4 to 15.9 by axis.", "Only the nearest neighbours are listed, so longer bonds may be left out.", "A shallow level's depth isn't the hybrid's own, since the model takes its mass and permittivity from the study in r²SCAN.", "The remaining notes are on the crystal's structure and ground state.", "A real form can lie above another if it is made at high pressure or temperature. DFT can also misrank two forms, as r²SCAN puts rutile above anatase, and hcp Co above bcc.", "r²SCAN puts Cu's and Ag's filled d levels too high, so such a compound's gap is typically 0.6 to 1.1 eV too narrow, and can close."], "caution": "Some of these results are doubtful; see the notes after them.", "structure": {"cell": {"a": 4.385, "c": 7.241}, "sites": [["Ag", "2d", "1/3", "2/3", 0.3764], ["Ba", "1a", 0, 0, 0], ["S", "2d", "1/3", "2/3", 0.7441]], "relaxed_in": "r²SCAN", "starting_structure": "a measured one from the Crystallography Open Database"}, "values": {"host_band_gap_eV": 1.97, "stable_charges": [2, 1, 0], "further_charges_may_be_stable": true, "transition_levels": [{"charges": "+2/+1", "above_valence_band_eV": 1.91, "below_conduction_band_eV": 0.05, "kind": "shallow donor"}, {"charges": "+1/0", "above_valence_band_eV": 1.95, "below_conduction_band_eV": 0.01, "kind": "shallow donor"}]}, "ground_state": {"method": "r²SCAN", "program": "our DFT code", "energy_above_hull_meV_per_atom": 26, "magnetic_order": "none"}, "notes_on_the_results": {"notes": ["VASP then ran HSE06 on two of the defect's structures and on the perfect cell, with the atoms held. Those are the states that were stable in r²SCAN or might become so, and the hybrid hasn't tested any other charge. The valence-band top is the perfect cell's highest level, moved by r²SCAN's step from its k-point to the true top, and the gap of 2.0 eV is HSE06's by our DFT code.", "As the Fermi level rises through the gap, the defect's charge goes from +2 to +1, then 0. (+2/+1) is shallow: no deeper state of its electron was found, and a hydrogen-like model with a calculated band mass of 0.22 free-electron masses binds it by roughly 0.052 eV. (+1/0) is shallow: no deeper state of its electron was found, and a hydrogen-like model with a calculated band mass of 0.22 free-electron masses binds it by roughly 0.013 eV. No negative state was found to be stable in the gap.", "Counting from the valence-band top, the study from r²SCAN's energies, in the same gap, has (+2/+1) shallow, about 0.052 eV from the conduction-band bottom by a hydrogen-like model; (+1/0) shallow, about 0.013 eV from the conduction-band bottom by a hydrogen-like model.", "At a charge of +2, it has 4 S at 2.55 to 2.66 Å, where Ag had 4 S at 2.67 Å and 3 Ag at 3.10 Å (of which 3 Ag are now 3.39 to 3.49 Å away), and lies 0.3 Å off the site, and 3 Ag atoms have moved 0.6 to 0.8 Å off their sites.", "In HSE06 some of the charge is in a band at a charge of +1, so that state is left out.", "The 4f electrons of Gd are held in the core, so any band edge, level or trapping that they would bring is left out. No run was made at a negative charge, since the search stops where PBEsol shows no level of the defect's own for more electrons, so such a state isn't ruled out.", "These further numbers aren't settled. A state at a charge of +1 isn't counted, since some of the charge is in a band. If it is counted, then by HSE06's own states, at +2 and +1, (+2/+1) lies 0.36 eV inside the conduction band. The energy of so spread an electron depends on the cell. At its one k-point, the perfect crystal's lowest empty level lies 0.76 eV above the conduction-band bottom, and the electron gains up to 0.11 eV by exchange with itself.", "The remaining notes are on the crystal's structure and ground state.", "The crystal lies 26 meV per atom above another structure of this formula, one from our own calculations in space group R-3."]}, "run_times": {"this_property": ["Our DFT code, r²SCAN single point (5 atoms, 108 k-points): 7 s on 4 vCPUs (Intel Xeon).", "Our DFT code, HSE06 single point (5 atoms, 144 k-points): 25 s on 16 vCPUs (Intel Xeon).", "Our DFT code, r²SCAN single point with band energies (5 atoms, 196 k-points, bands at 4 k-points): 9 s on 4 vCPUs (Intel Xeon).", "Our DFT code, r²SCAN DFPT Γ-point phonons, permittivity and Born charges with their ground state (5 atoms, 240 k-points, further k-points of its own for the field's response): 23 s on 16 vCPUs (AMD EPYC).", "pydefect, finite-size charge corrections, 8 runs: 2 to 4 s each on 4 vCPUs, summing to 20 s.", "Its runs, timed or not, include those on the perfect crystal, and the semilocal search for the defect's structures."]}}